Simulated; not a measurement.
{"formula": "Sr3H5F", "space_group": "Cmcm", "property": "relaxed structure and formation energy", "method": {"name": "r²SCAN", "program": "dft", "known_error": "On compounds other than oxides and halides in our tests, it missed measured formation enthalpies by 0.06 eV per atom and volumes by 1.6% on average. Its competing phases and elements may have used any of our builds. Put on one zero, their energies agreed within 0.13 meV per atom in nine of ten, but about one magnetic run in fifty ended in another state."}, "notes": ["The hull is built from a list of measured and predicted phases of these elements, in the same method. Most of those were relaxed by a learned potential and then loosely by DFT, which in a few left the potential's cell as it was.", "The formation energy leaves out zero-point energy, which matters with so much hydrogen.", "A label such as Sr1 counts that element's sites, in the structure's order.", "The formation energy is relative to fcc Sr (ferromagnetic in r²SCAN, unlike the real metal; the moments lower that metal by about 8 meV per Sr atom), H₂ molecules and F₂ molecules.", "Our list of phases has no other structure of this formula, so none was compared.", "The gap in r²SCAN is typically 20 to 30% too narrow, by our tests."], "caution": "Some of these results are doubtful; see the notes after them.", "structure": {"cell": {"a": 3.93, "b": 13.644, "c": 10.558}, "sites": [["Sr", "4c", 0, 0.0714, 0.25], ["Sr", "8f", 0, 0.3766, 0.061], ["H", "4a", 0, 0, 0], ["H", "8f", 0, 0.1945, 0.0727], ["H", "8f", 0, 0.4575, 0.634], ["F", "4c", 0, 0.885, 0.25]], "relaxed_in": "r²SCAN", "before_relaxation": {"source": "a guess, made by putting other elements into a known structure and scaling its cell", "space_group": "Cmcm", "cell": {"a": 3.904, "b": 13.027, "c": 11.028}, "sites": [["Sr", "4c", 0, 0.081, 0.25], ["Sr", "8f", 0, 0.3756, 0.0452], ["H", "4a", 0, 0, 0], ["H", "8f", 0, 0.1925, 0.0691], ["H", "8f", 0, 0.4585, 0.64], ["F", "4c", 0, 0.849, 0.25]]}}, "values": {"formation_energy_eV_per_atom": -1.174, "energy_above_hull_meV_per_atom": 83, "cohesive_energy_eV_per_atom": 3.17, "band_gap_eV": 1.96, "gap_is_direct": true, "least_direct_gap_eV": 1.96, "density_g_per_cm3": 3.37, "volume_Å3_per_atom": 15.73, "magnetic_order": "none", "dimensions_of_bonding": 3, "is_polar": false, "nearest_neighbours_Å": {"Sr–H": 2.34, "H–H": 2.49, "Sr–F": 2.54}, "neighbours": {"Sr1": "8 H (4 at 2.35, 2 at 2.52 and 2 at 2.81 Å) and 1 F at 2.54 Å", "Sr2": "7 H at 2.34 to 2.67 Å and 2 F at 2.80 Å (F–Sr–F 89°)", "H1": "4 H at 2.49 Å and 6 Sr (4 at 2.67 and 2 at 2.81 Å)", "H2": "4 Sr (1 at 2.49, 1 at 2.52 and 2 at 2.61 Å)", "H3": "4 Sr (1 at 2.34, 2 at 2.35 and 1 at 2.39 Å)", "F": "5 Sr (1 at 2.54 and 4 at 2.80 Å)"}, "shortest_distances_of_other_pairs_Å": {"Sr–Sr": 3.61}, "lowest_mixture_of_other_formulas": [{"formula": "SrH2", "space_group": "Pnma", "share_of_atoms": 0.833, "formation_energy_eV_per_atom": -0.661, "structure_is_from": "the Materials Project"}, {"formula": "SrF2", "space_group": "Fm-3m", "share_of_atoms": 0.167, "formation_energy_eV_per_atom": -4.24, "structure_is_from": "the Materials Project"}], "energy_above_that_mixture_meV_per_atom": 83}, "notes_on_the_results": {"notes": ["DFT reaches this structure both by itself and after a learned potential has taken the relaxation's first steps. No distortion of lower symmetry was looked for, except any that an order of spins or orbitals brings, so the crystal may be unstable against one.", "The crystal's relaxation moved far from the starting structure.", "Through its 8 H and 1 F, Sr1 shares faces with 8 Sr, edges with 2 Sr, and corners with 4 Sr. Through its 7 H and 2 F, Sr2 shares faces with 7 Sr, edges with 3 Sr, and corners with 5 Sr.", "No moments survive from a start with parallel spins.", "The band gap is direct, at Γ. The valence bands are as high at the zone-boundary point k = (0, 1, 0), to within 0.01 eV. Here k is in the reciprocal axes of the conventional cell."]}, "run_times": {"relaxation_and_ground_state": ["The learned potential PET-MAD, first guess at the structure, which DFT may not use (18 atoms): 14 s on 4 vCPUs (AMD EPYC).", "r²SCAN single point, 3 runs (18 atoms): from 9 s (40 k-points, spin-polarised) to 21 s (48 k-points, spin-polarised) on 4 vCPUs, summing to 50 s.", "r²SCAN relaxation (18 atoms, 48 k-points, 4 steps): 9 s on 16 vCPUs (Intel Xeon).", "r²SCAN relaxation (18 atoms, 24 k-points, 6 steps): 14 s on 4 vCPUs (Intel Xeon).", "r²SCAN single point with band energies (18 atoms, 48 k-points, bands at 66 k-points): 8 s on 16 vCPUs (Intel Xeon).", "r²SCAN single point with band energies (18 atoms, 48 k-points, bands at 15 k-points): 13 s on 4 vCPUs (Intel Xeon).", "Together these used 11 vCPU-minutes."]}}